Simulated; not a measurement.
{"formula": "Ni2VSe3", "space_group": "P2_1/m", "property": "altermagnetism and spin splitting", "method": {"name": "r²SCAN+rVV10", "program": "dft", "known_error": "Its classing of a given order agreed with a second analysis for all 137 antiferromagnets in our tests, so it is as sure as the calculated order and structure."}, "notes": ["The remaining notes are on the crystal's structure and ground state.", "Without a U, r²SCAN+rVV10 can turn an insulating sulfide or selenide with moments into a metal, as r²SCAN did GaV₄S₈ in our tests, though most such metals had no gap in HSE06 either.", "r²SCAN+rVV10 can give a metal moments that are too large, or that the real one lacks, and can choose the wrong order."], "values": {"is_altermagnet": false, "largest_spin_moment_within_a_sphere_μB": 0.92}, "structure": {"cell": {"a": 6.826, "b": 3.511, "c": 9.415, "beta": 103.95}, "sites": [["Ni", "2e", 0.0599, 0.25, 0.4304], ["Ni", "2e", 0.5948, 0.25, 0.0866], ["V", "2e", 0.216, 0.25, 0.7056], ["Se", "2e", 0.5667, 0.25, 0.8292], ["Se", "2e", 0.7186, 0.25, 0.4865], ["Se", "2e", 0.9469, 0.25, 0.1742]], "relaxed_in": "r²SCAN+rVV10", "starting_structure": "a calculated one from the Open Quantum Materials Database"}, "ground_state": {"method": "r²SCAN+rVV10", "program": "dft", "energy_above_hull_meV_per_atom": 52, "magnetic_order": "antiferromagnetic"}, "notes_on_the_results": {"notes": ["In the calculated order, spins are parallel out to 2.53 Å, and opposed in all of the Ni2–V pairs at 2.71 Å and in none of the Ni2–Ni2 pairs at 3.51 Å. That leaves out the Ni atoms with smaller moments. An element's sites are numbered as they come in the structure. The real crystal's pattern can be another.", "It isn't an altermagnet, since a translation takes one spin's atoms to the other's, which makes the two spins' bands the same at every k-point. None of the orders that were searched is one."]}}